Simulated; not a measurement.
{"formula": "MoO3", "space_group": "Pnma", "property": "the optical frequencies, with the atoms that move in each", "method": {"name": "lattice dynamics at Γ, starting from the crystal as relaxed in revPBE+D3", "program": "our DFT code", "run_in": "revPBE+D3", "as_run": ["Our DFT code calculated the vibrations at Γ by perturbation theory in revPBE+D3, for the relaxed crystal."], "in_general": "The harmonic frequencies at the zone centre of the primitive cell are calculated in the ground state's own method and magnetic order, for a metal or an insulator. They leave out the longitudinal shift, anharmonicity and the rest of the zone, so they can't show that a crystal is stable. Against 15 or more crystals' measurements, r²SCAN's and HSE06's highest frequency was typically 2 or 3% off, more if soft. Our DFT code gives the force constants, or VASP the forces on displaced atoms, from which our own scripts take them. The scripts impose the crystal's symmetry and the acoustic sum rule, and find the modes."}, "notes": ["Our DFT code calculated the vibrations at Γ by perturbation theory in revPBE+D3, for the relaxed crystal."], "caution": "Some of these results are doubtful; see the notes after them.", "structure": {"cell": {"a": 14.138, "b": 3.674, "c": 3.943}, "sites": [["Mo", "4c", 0.1066, 0.25, 0.0818], ["O", "4c", 0.0897, 0.25, 0.5214], ["O", "4c", 0.2249, 0.25, 0.0424], ["O", "4c", 0.4319, 0.25, 0.5007]], "relaxed_in": "revPBE+D3", "starting_structure": "a measured one from the Crystallography Open Database"}, "values": {"lowest_optical_vibration_at_Γ_in_cm⁻¹": 49, "highest_vibration_at_Γ_without_the_longitudinal_shift_in_cm⁻¹": 1031}, "notes_on_the_results": {"notes": ["Optical vibrations at Γ in cm⁻¹, each with the element that has the largest share of its kinetic energy: 49 (67% Mo), 55 (70% Mo), 59 (70% Mo), 68 (69% Mo), 88 (76% Mo), 94 (73% Mo), 110 (70% Mo), 115 (84% Mo), 117 (71% Mo), 189 (100% O), 203 (92% O), 204 (97% O), 213 (98% O), 223 (86% O), 240 (99% O), 242 (98% O), 249 (98% O), 255 (70% O), 268 (83% O), 288 (87% O), 292 (88% O), 324 (84% O), 324 (87% O), 329 (90% O), 330 (83% O), 339 (97% O), 348 (91% O), 355 (99% O), 362 (95% O), 398 (79% O), 441 (87% O), 443 (87% O), 445 (83% O), 515 (96% O), 516 (96% O), 605 (98% O), 605 (98% O), 772 (90% O), 776 (90% O), 778 (90% O), 778 (90% O), 983 (88% O), 1021 (85% O), 1023 (85% O), 1031 (85% O). In a polar crystal these are the transverse frequencies.", "Each element's frequency in cm⁻¹, if one of its atoms moved in every primitive cell, all in step, with the other atoms held, as a root mean square over sites and directions: Mo 313 and O 501. That leaves out the forces between an atom and its own copies, the nearest 3.7 Å away, so an atom that moved alone could be far faster. The root mean square of all the frequencies at Γ, with the three acoustic ones as zero, is 462 cm⁻¹."], "on_the_method": {"caveats": ["D3's coefficients change steeply with this crystal's size, which may have given it a false cell, energy, modulus or magnetic order."]}}, "run_times": {"this_calculation": ["Our DFT code, revPBE+D3 DFPT Γ-point phonons with their ground state (16 atoms, 72 k-points): 37 s on 16 vCPUs (AMD EPYC)."]}}